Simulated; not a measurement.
{"formula": "HfGeTe", "space_group": "P4/nmm", "property": "optical response and colour of a metal", "method": {"name": "r²SCAN", "program": "dft", "known_error": "In our tests on 21 metals, its reflectance near 633 nm missed the measured one by 4 percentage points in the median, but by 19 to 28 in copper, TiN and AuAl₂, and in an earlier test by 38 in VN."}, "notes": ["The spectrum is that of independent particles, without local fields or spin–orbit coupling. The free electrons' damping isn't calculated, but taken as 0.1 eV. The transitions between bands are smeared by 0.1 eV, and their lifetimes, which would smooth peaks and dips, are left out.", "A reflectance is a flat surface's at normal incidence, and the colour is that of its mirror reflection in daylight. They and ε are means over polarisations. The film is free-standing and has that mean ε, and the sunlight is AM1.5G. The sphere is far smaller than the wavelength, and a value for a range is a mean over photon energy.", "Local fields would change ε most for light polarised perpendicular to its layers.", "The lowest plasmon is taken as the first energy at which ε₁ rises through zero with an ε₂ under 2, or under 5 if that zero is sharp. The strongest peak of energy loss can lie far higher. Over 8 eV ε₁ often grazes zero, so the plasmon can be many eV wide, and another zero could have counted. Its energy hasn't been tested against measurement."], "caution": "The crystal's structure or ground state is in some doubt; see the notes after the results.", "structure": {"origin_choice": 2, "cell": {"a": 3.731, "c": 10.238}, "sites": [["Hf", "2c", 0.25, 0.25, 0.2075], ["Ge", "2a", 0.75, 0.25, 0], ["Te", "2c", 0.25, 0.25, 0.6617]], "relaxed_in": "r²SCAN", "starting_structure": "a measured one from the Crystallography Open Database"}, "values": {"unscreened_plasma_energy_of_free_electrons_eV": 3.67, "least_unscreened_plasma_energy_over_polarisations_eV": 1.0, "polarisation_of_plasmon_and_onset": "across c", "lowest_plasmon_eV": 18.16, "interband_onset_eV": null, "reflectance_percent": {"450 nm": 43, "550 nm": 36, "633 nm": 33, "650 nm": 32}, "permittivity_at_633_nm": {"ε1": 10, "ε2": 7.0}, "interband_ε2": {"0.5 eV": 23, "0.75 eV": 8.6, "1 eV": 4.7, "1.25 eV": 4.9, "1.5 eV": 6.3, "2 eV": 6.9, "3 eV": 14, "5 eV": 15}, "colour_CIELAB": {"L*": 67, "a*": 0, "b*": -8, "C*": 8}, "sunlight_absorbed_by_an_opaque_piece_percent": 58, "daylight_through_a_10_nm_film_percent": 41, "width_of_hyperbolic_range_eV": 0.64, "absorption_of_a_small_sphere_in_water_um2_per_um3": {"400 to 700 nm": 8.8, "700 to 1350 nm": 9.3}, "mean_interband_ε2_from_800_to_2500_nm": 7.6}, "ground_state": {"method": "r²SCAN", "program": "dft", "energy_above_hull_meV_per_atom": 0, "magnetic_order": "none"}, "notes_on_the_results": {"notes": ["The free electrons' plasma energy is 3.67 eV (4.4 across c and 1.0 along c). The plasmon is given for light polarised across c, where the crystal conducts best. That polarisation's ε₁ first rises through zero at 1.33 eV, but with an ε₂ of 5.9 that is too damped to count as a plasmon. The lowest zero that is sharp, or has little loss, is the plasmon at 18.16 eV.", "Up to 8 eV, the mean ε₂ of the transitions between bands has local peaks of 15 at 2.8 eV and 15 at 4.9 eV. For light polarised across c, the ε₂ of the transitions between bands is already over 1 at 0.3 eV, the lowest energy that is looked at, so no onset is given. A clear window, in which it stays under 1 just above the plasmon, is looked for only where the plasmon lies under 5 eV.", "At 633 nm, depending on the polarisation, it reflects 32% across c and 35% along c, a contrast of 3 points.", "Between 0.5 and 5 eV, a small sphere of it in water absorbs with its most prominent peak at 1.22 eV, where its cross-section for each volume is 16 μm² per μm³ and ε is −3.1 + 5.6i for the polarisation that absorbs most. By 5 eV that cross-section has risen further, to 36. The sphere's plasmon needs ε₁ near −3.5 and a small ε₂.", "From 0.51 eV to 1.15 eV the crystal is hyperbolic: ε₁ is negative for one polarisation and positive for another, and in both larger in size than ε₂. The loss matters least at 0.82 eV, where ε is −27 + 12i across c and 11 + 4.9i along c. Its lower end is set by the positive ε₁, and just beyond it ε is 9.1 + 9.2i along c. Its upper end is set by the negative ε₁, and just beyond it ε is −5.4 + 5.6i across c.", "The remaining notes are on the crystal's structure and ground state.", "The crystal's relaxation moved far from the starting structure.", "Its volume ends 12% larger and its cell's c ends 20% longer than in the measured structure from which it began, which is beyond the usual error."]}, "run_times": {"this_property": ["r²SCAN single point with independent-particle optics (6 atoms, 384 k-points, 51 empty bands): 24 min on 4 vCPUs (AMD EPYC)."]}}